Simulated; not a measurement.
{"formula": "Sc3Am(BO3)4", "space_group": "C2", "property": "effective masses", "method": {"name": "r²SCAN without spin–orbit coupling or phonons, as the bare bands' conductivity masses, averaged over each edge's carriers at 300 K", "program": "The DFT code and BoltzTraP2 26.3.1"}, "notes": ["A carrier's mass is the harmonic mean over directions.", "The distance to the next band is the least at one k-point, among the states within 0.1 eV of the edge.", "A density-of-states mass is that of one band with both spins which would hold as many carriers.", "The moments are held in their order, which a real crystal may have lost at 300 K. Another order, even of nearly the same energy, can halve or double a heavy mass.", "Values are capped at 50 mₑ. A heavier mass is only rough, and the interpolation's noise can make it far too light.", "In reality an actinide's 5f bands are much changed by spin–orbit coupling and by correlation, which are left out, so the figures for any edge that is made of them are only a rough guide.", "Coordinates of k are in the reciprocal axes of the conventional cell.", "The remaining notes are on the crystal's structure and ground state.", "Nearly all the compounds of Am from which the hull is built are copies of like elements' compounds, so a missing competing phase is likelier than usual.", "A partly filled 5f shell has several states in r²SCAN, and a calculation can end in one that is up to 0.1 eV per atom above the lowest, with another gap and another ranking of the magnetic orders. An order of the 5f electrons can distort a crystal far more here than it really does: in our tests it strained a cubic one by 3.5%. In our tests against measurement, r²SCAN bound trivalent americium too weakly, by about 0.8 eV for each Am atom, and tetravalent by 0.4. So it can make americium divalent where it really isn't.", "The ground state's moments on americium are the spins alone, without the orbital moments that spin–orbit coupling brings. In trivalent americium, the usual kind, the orbital moment cancels the spin, so americium may really have no moment.", "r²SCAN puts the filled 5f levels of americium too high and the empty ones too low, so the real gap may be much wider than r²SCAN's, as it was by 1.5 to 2 eV in our tests of three dioxides.", "With spin–orbit coupling a gap in r²SCAN is usually too narrow, so it needn't be nearer the real one than the gap without.", "r²SCAN can choose the wrong magnetic order, or give one to a crystal that really has none."], "caution": "Some of these results are doubtful; see the notes after them.", "values": {"electron_mass_mₑ": "over 50", "electron_masses_by_direction_mₑ": {"along a": 35, "along b": "over 50", "normal to the ab plane": "over 50"}, "electron_density_of_states_mass_mₑ": 21, "effective_density_of_conduction_states_at_300_K_per_cm3": 2.4e+21, "conduction_bottom_at": "near k = (0.41, 0, −0.22)", "distance_to_the_next_conduction_band_of_its_spin_eV": 2.86, "distance_to_the_conduction_bottom_of_the_other_spin_eV": 2.56, "hole_mass_mₑ": "over 50", "hole_masses_by_direction_mₑ": {"along [10−1]": 48, "at 15° from [101]": "over 50", "along b": "over 50"}, "hole_density_of_states_mass_mₑ": 19, "effective_density_of_valence_states_at_300_K_per_cm3": 2.1e+21, "valence_top_at": "Γ", "distance_to_the_next_valence_band_of_its_spin_eV": 0.03, "distance_to_the_valence_top_of_the_other_spin_eV": 1.26}, "structure": {"cell": {"a": 7.91, "b": 9.634, "c": 6.258, "beta": 113.24}, "sites": [["Sc", "2a", 0, 0, 0], ["Sc", "4c", 0.2213, 0.3274, 0.5334], ["Am", "2a", 0, 0.5819, 0], ["B", "2b", 0, 0.0487, 0.5], ["B", "2b", 0, 0.6007, 0.5], ["B", "4c", 0.225, 0.2787, 0.0499], ["O", "2b", 0, 0.1916, 0.5], ["O", "2b", 0, 0.4585, 0.5], ["O", "4c", 0.0694, 0.9782, 0.3611], ["O", "4c", 0.0912, 0.6679, 0.3852], ["O", "4c", 0.1719, 0.3647, 0.1862], ["O", "4c", 0.1926, 0.8309, 0.0913], ["O", "4c", 0.213, 0.1359, 0.0518]], "relaxed_in": "r²SCAN", "starting_structure": "a guess, made by putting other elements into another crystal's structure, with its cell estimated from like compounds, by learned potentials and a fit to DFT's volumes"}, "ground_state": {"method": "r²SCAN", "program": "dft", "energy_above_hull_meV_per_atom": 6, "magnetic_order": "ferromagnetic", "kind_of_order_is_decided_in_this_method": false}, "notes_on_the_results": {"notes": ["Electrons, whose edge lies at a point near k = (0.41, 0, −0.22): 35.2 mₑ along a, 160 along b and 440 normal to the ab plane, with a harmonic mean of 81. Their density-of-states mass, that of one band with both spins which would hold as many carriers as all their valleys do, is 21.0 mₑ. At the edge's own wavevector, the next band of its spin lies 2.94 eV higher. Among the states within 0.1 eV of the edge, that vertical distance falls to about 2.86 eV. The other spin's edge lies about 2.56 eV higher.", "Holes, whose edge lies at Γ: 48.0 mₑ along [10−1], 120 at 15° from [101] and 390 along b, with a harmonic mean of 94. Their density-of-states mass, that of one band with both spins which would hold as many carriers as all their valleys do, is 19.2 mₑ. At the edge's own wavevector, the next band of its spin lies 0.10 eV lower. Among the states within 0.1 eV of the edge, that vertical distance falls to about 0.03 eV. The other spin's edge lies about 1.26 eV lower.", "HSE06 puts the valence top near k = (0, 0.67, 0), so the holes' masses may differ from these.", "The gap of these bands, 0.88 eV, is well under HSE06's, 3.57, so their edges may be other states than the real ones, or have other shapes.", "The remaining notes are on the crystal's structure and ground state.", "The crystal's relaxation began in space group R32 with 20 atoms in the primitive cell, and didn't keep that symmetry.", "The magnetic order is undecided, since the lowest states are too close to rank with confidence."], "on_the_method": {"known_error": "We have no test on magnets or on bands as narrow as its electrons' and holes', whose masses depend strongly on the functional, and whose real carriers often hop as small polarons."}}, "run_times": {"this_property": ["r²SCAN single point with band energies, 5 runs (20 atoms, 192 k-points, spin-polarised): from 56 s (bands at 2 k-points) to 3.1 min (bands at 320 k-points) on 16 vCPUs, summing to 8.4 min.", "BoltzTraP2, band interpolation and Boltzmann transport (20 atoms, 4 bands, 88 irreducible k-points): 3 s on 4 vCPUs (AMD EPYC).", "Together these used 2.2 vCPU-hours."]}}